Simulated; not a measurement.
{"formula": "Ba2CuTeO6", "space_group": "C2/m", "property": "relaxed structure and ground state", "method": {"name": "SCAN", "program": "VASP 6.6.1", "in_general": "The crystal is relaxed with density functional theory in VASP, a plane-wave PAW code, using SCAN, a meta-GGA functional, with spin. DFT starts from a learned potential's guess (PET-MAD or PET-OMat) where that lies near the starting structure, and from the starting structure too where the guess goes far. A few collinear magnetic orders are tried wherever a moment survives, and the relaxation keeps the starting symmetry unless such an order lowers it. All this is at 0 K, for perfectly ordered crystals, without zero-point energy, spin–orbit coupling, a Hubbard U or long-range dispersion forces. VASP gives the energies, forces and stresses, and our own optimiser moves the atoms and the cell, with the stress corrected for the finite cutoff."}, "structure": {"cell": {"a": 10.26, "b": 5.714, "c": 10.137, "beta": 107.92}, "sites": [["Ba", "4i", 0.1289, 0, 0.3772], ["Ba", "4i", 0.2846, 0, 0.8532], ["Cu", "4i", 0.4063, 0, 0.2157], ["Te", "2a", 0, 0, 0], ["Te", "2d", 0, 0.5, 0.5], ["O", "4i", 0.1798, 0, 0.1304], ["O", "4i", 0.3625, 0, 0.5931], ["O", "8j", 0.0575, 0.2418, 0.8944], ["O", "8j", 0.102, 0.2718, 0.6336]], "relaxed_in": "SCAN", "starting_structure": "a calculated one from the Open Quantum Materials Database", "before_relaxation": {"space_group": "C2/m", "cell": {"a": 10.242, "b": 5.714, "c": 10.159, "beta": 108.12}, "sites": [["Ba", "4i", 0.1287, 0, 0.3735], ["Ba", "4i", 0.2848, 0, 0.8555], ["Cu", "4i", 0.4066, 0, 0.2169], ["Te", "2a", 0, 0, 0], ["Te", "2d", 0, 0.5, 0.5], ["O", "4i", 0.1859, 0, 0.1251], ["O", "4i", 0.3626, 0, 0.5949], ["O", "8j", 0.0502, 0.2431, 0.8876], ["O", "8j", 0.1046, 0.2678, 0.6326]]}}, "values": {"volume_Å3_per_atom": 14.14, "density_g_per_cm3": 6.6, "formation_energy_eV_per_atom": -2.038, "band_gap_eV": 1.36, "least_direct_gap_eV": 1.43, "magnetic_order": "antiferromagnetic", "net_spin_moment_μB_per_formula_unit": 0.0, "largest_atomic_spin_moment_μB": 0.67}, "notes_on_the_results": {"notes": ["Relaxed Ba₂CuTeO₆: space group C2/m, 20 atoms in the primitive cell, 14.14 Å³ per atom, 6.60 g/cm³", "Neighbours: Ba1 and Ba2 have 12 O at 2.70 to 3.30 Å. Cu has 6 O (5 at 1.95 to 2.22 and 1 at 2.56 Å) [CuO₆ octahedron, uneven bonds, angles 71 to 98°]. Te1 and Te2 have 6 O at 1.91 to 1.95 Å [TeO₆ octahedron, angles 85 to 95°]. O1 has 1 Te at 1.91 Å, 1 Cu at 2.22 Å (Te–O–Cu 161°) and 4 Ba (1 at 2.71, 2 at 2.88 and 1 at 3.30 Å). O2 has 1 Te at 1.92 Å, 1 Cu at 2.56 Å and 4 Ba (1 at 2.70, 2 at 2.87 and 1 at 2.98 Å). O3 and O4 have 1 Te at 1.94 to 1.95 Å, 1 Cu at 1.95 to 2.03 Å (Te–O–Cu 87 to 173°) and 4 Ba at 2.81 to 3.15 Å. The shortest Cu–Te distance is 2.74 Å, Ba–Cu 3.41 Å, Ba–Te 3.53 Å and Ba–Ba 3.96 Å.", "DFT ends in this structure both from the starting structure and from a learned potential's guess.", "Formation energy: −2.038 eV per atom, from bcc Ba (space group Im-3m), fcc Cu (space group Fm-3m), trigonal Te (space group P3_121) and O₂ molecules.", "Magnetism: antiferromagnetic, with no net moment. Spins are opposed in all of the Cu–Cu pairs at 5.29 Å and in half at 5.38 Å. The spins form (110) layers 0.9 to 4.0 Å apart, two up and two down. The moments within atomic spheres, whose radii are about 0.4 of each atom's shortest bond and so grow with it, are Cu ±0.67, O4 ±0.08 μB.", "This is the lowest state found from 13 collinear starts. On the structure relaxed from parallel spins, rougher runs with fewer k-points give the states these energies in meV per Cu, by the share of Cu–Cu pairs that are opposed: this order (all at 5.30 Å, half at 5.37 Å and all at 5.48 Å), −13.3; all at 5.30 Å, half at 5.37 Å and none at 5.48 Å, −9.7; none at 5.30 Å, half at 5.37 Å and all at 5.48 Å, −8.2; none at 5.30 Å, half at 5.37 Å and none at 5.48 Å, −5.3; parallel, 0. With each relaxed and with the full k-points, this state lies 11.2 meV per Cu below parallel spins. The list leaves out further states, from −4.2 up.", "Band gap (SCAN): 1.36 eV, indirect. The least direct gap is 1.43 eV. That is in the zone of the magnetic cell, which is twice as large as the crystal's primitive cell and folds its bands."]}, "run_times": {"this_calculation": ["VASP, SCAN single point, 3 runs (20 atoms, light settings): from 6.2 min (32 k-points) to 8.7 min (24 k-points, spin-polarised) on 4 vCPUs, summing to 22 min.", "VASP, SCAN single point, 16 runs (spin-polarised): from 4.5 min (20 atoms, 32 k-points, light settings) to 26 min (40 atoms, 16 k-points, light settings) on 16 vCPUs, summing to 3.4 h.", "VASP, SCAN single point (40 atoms, 50 k-points, spin-polarised): 31 min on 32 vCPUs (AMD EPYC).", "The learned potential PET-OMat, finite-difference Hessian to precondition DFT's relaxation, 4 runs: from 11 s (20 atoms) to 15 s (40 atoms) on 4 vCPUs, summing to 51 s.", "VASP, SCAN relaxation, 3 runs (20 atoms, spin-polarised): from 11 min (32 k-points, 3 steps) to 23 min (24 k-points, 5 steps) on 16 vCPUs (AMD EPYC), summing to 54 min.", "VASP, SCAN relaxation (40 atoms, 50 k-points, spin-polarised, 3 steps): 67 min on 32 vCPUs (AMD EPYC).", "VASP, SCAN single point with band energies (40 atoms, 50 k-points, bands at 144 k-points, spin-polarised): 2.2 h on 32 vCPUs (AMD EPYC).", "Together these used 192 vCPU-hours."]}}